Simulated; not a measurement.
{"step": "AlI3* → AlI2* + I*", "face": "D0₂₃-ZrAl₃(110)", "about": "Part of a network of reactions for the thermal atomic layer deposition of ZrAl3 on itself. The slab was cut from the crystal at rev-vdW-DF2's lattice (a = 4.007, c = 17.296 Å), and is 8.6 Å thick, with its lowest 57% of atoms held and Al outermost. In rev-vdW-DF2 it had the lowest surface energy of 26 endings of 5 low-index faces that aren't polar, each in its smallest cell, at chemical potentials midway between those of the film's equilibria with its two neighbouring solids. In rev-vdW-DF2's tests of this slab with Cl, CO and an adatom, a finer k-mesh than the energies' moved an energy of adsorption by up to 0.03 eV (1.9%), a wider cell (where the site was the same) by 0.01 eV (0.7%), and more held layers by 0.05 eV (3.6%), where the percentages are of those energies' mean size. The film is taken to be this form of the crystal, though it may grow in another, or be amorphous.", "method": "Plane-wave PAW DFT in our DFT code. rev-vdW-DF2 made the structures and vibrations, from starts that learned potentials proposed, and r²SCAN+rVV10, optB88-vdW and RPBE are single points on those structures. optB88-vdW is close kin to rev-vdW-DF2, so their agreement shows little, and RPBE has no dispersion, so it binds large fragments too weakly. A star marks what is adsorbed. Each fragment is alone in its cell on a clean face, where a film that grows is crowded and rough. Energies are electronic, with no zero-point energy unless they say so. The slab is Al66Zr18, with its lowest 48 atoms held, in a cell of 1.47 nm² by 25 Å, with a dipole correction. Its k-mesh is 2×2 shifted for structures and 3×3 shifted for energies, which are extrapolated from a Gaussian smearing of 0.2 eV. Each energy had a search for lower electronic states. rev-vdW-DF2's also tested for a magnet, and the other methods have spin only where it found one. Wavenumbers are with the slab held still, so by the reduced mass the stretch of a bond to one of its atoms is too low, by up to about half where that atom is much the lighter. Reactants and products are each at their lowest found, and apart, from runs that aren't among those timed here. For a metal complex that any cycle doses, a whole silane, H2, O2, O3 and N2O, that is only among the forms in which it lands from the gas. Free molecules and solids were relaxed in rev-vdW-DF2 too, in cells and meshes of their own, and each method has one cutoff for them and the slab. Atoms count as bonded within 1.22 times the sum of their covalent radii plus 0.1 Å, and hollows of different stacking aren't told apart.", "search": "The learned potential PET-MAD began 18 scans and 40 guesses with the bonds half made, and refined the lowest, which it also tried at 24 other places. Another learned potential climbed from 32 copies of the lowest tops. DFT tried 4 of the lowest paths, and a lower one may exist. Moves between sites and conformers are taken to be faster than the step. One calculator jumped between all these structures, which is the likely cause of any warning on its trajectory's energy.", "known_errors": ["Against 15 barriers of small molecules on Ru, Rh, Ir and NiAl, derived from measurements (three are those of functionals that match molecular beams, one of them RPBE), the mean absolute error was 0.41 eV (46% of the mean size) in rev-vdW-DF2, 0.50 (55%) in r²SCAN+rVV10, 0.35 (39%) in optB88-vdW and 0.16 (18%) in RPBE. On average rev-vdW-DF2 put the 7 from the gas 0.56 eV (77%) too low, the 5 splittings on the surface 0.29 eV (31%) too low and the 3 recombinations 0.28 eV (22%) too high. In rev-vdW-DF2, 29 differences between them of over 0.2 eV (0.87 on average) were 58% off, and 86% had the right sign. So rev-vdW-DF2 missed our pass mark (0.2 eV and 25%, with differences under 50% off and 85% right in sign). RPBE met it. Trends between faces are barely tested. No measured case had a halogen, a precursor or a large ligand, or was on Mo or a silicide.", "In all 26 whole reactions that were checked against tabulated enthalpies (of metal halides, carbonyls and RuO₄), all four methods put the way from the gaseous precursor to the film too far uphill, by a mean 1.6 to 1.9 eV a molecule (47% to 57% of the mean size). Their spread doesn't show this error, and how it's shared among the steps is unknown.", "A random 162 steps were searched again on PET-MAD alone, about three times as hard and from another seed. In rev-vdW-DF2 its top was over 0.1 eV lower (about 14% of a typical barrier) in 24, and that much higher in 11. Only 10 of the lower ones were converged saddles that lead to the products, and those were at most 0.5 eV lower.", "As a test of the program alone, VASP made r²SCAN+rVV10 single points on the same structures for 1099 steps of smaller fragments without spin. Its barriers differed from our DFT code's by a mean 0.004 eV (0.6% of their mean size), and by at most 0.03."], "outcome": "On the lowest proposed path DFT found no saddle, and its start relaxed straight to the products. The top is no stationary point: DFT relaxed it with its reacting coordinates held where PET-MAD's path was highest, and with springs on any other bond within the adsorbate that was about to part.", "reaction_energy_eV": {"rev-vdW-DF2": -0.28, "r²SCAN+rVV10": -0.32, "optB88-vdW": -0.27, "RPBE": -0.39, "range": "0.12 eV, 38% of their mean size (0.05 eV without RPBE)", "signs": "agree"}, "in_rev-vdW-DF2": {"apart": {"AlI3*": "Al to 4 Al and 1 Zr; I to 1 Al (×3)", "AlI2*": "Al to 4 Al and 1 Zr; I to 1 Al (×2)", "I*": "I to 2 Al"}, "along_the_path": {"top": {"eV_against_the_top_on_the_structures_mesh": 0.0, "parting_Al1–I2_Å": 3.12, "bonded": "Al to 3 Al and 1 Zr; I to 2 Al; I to 1 Al (×2)"}, "after": {"eV_against_the_top_on_the_structures_mesh": -0.14, "parting_Al1–I2_Å": 3.94, "bonded": "Al to 4 Al and 1 Zr; I to 2 Al; I to 1 Al (×2)"}}, "at_the_top": {"bonds_to_the_slab_Å": {"Al1–Zr(s)": [2.74], "Al1–Al(s)": [2.82, 2.94, 3.02], "I2–Al(s)": [2.75, 3.02], "I3–Al(s)": [3.02], "I4–Al(s)": [2.83]}, "own_bonds_Å": {"Al1–I2": 3.12, "Al1–I3": 2.63, "Al1–I4": 2.81}, "bader_charge_e": -1.29, "bader_charges_e": {"Al1": 0.78, "I2": -0.68, "I3": -0.7, "I4": -0.7}, "work_function_eV": {"clean": 4.21, "with_it": 4.4}, "d_band_centre_of_the_bonded_atoms_when_clean_eV": 1.24, "largest_move_of_a_slab_atom_Å": 0.11, "wavenumbers_cm-1": "7 26 33 41 49 58 75 91 97 134 223 316", "structure_Å": "Al1 0.00 0.00 1.27; I2 2.89 0.33 2.41; I3 -0.94 1.97 2.75; I4 -0.22 -2.34 2.82; Zr(s) -0.13 -0.24 -1.46; Al(s) 2.37 -0.77 -0.05; Al(s) 0.37 -2.75 0.08; Al(s) -0.75 2.41 -0.23; Al(s) 4.34 1.38 -0.02"}}, "notes": ["Another path has a saddle in rev-vdW-DF2, at +0.21 eV from this top.", "In rev-vdW-DF2, r²SCAN+rVV10, optB88-vdW, RPBE the top lies below the reactants or the products, so the barrier is at least the rise to the higher of those."], "doubts": ["Some of these results are doubtful; see the notes after them."], "notes_on_the_results": {"doubts": ["On PET-MAD the molecule broke as it landed in 24 of 112 tries, so it probably also has a faster way to split than this one."]}, "run_times": ["a search for a fragment's poses with the learned potential PET-MAD (88 atoms): 794 s on 16 vCPUs (AMD EPYC).", "a search for a step's saddles with the learned potential PET-MAD (88 atoms): 566 s on 16 vCPUs (AMD EPYC).", "rev-vdW-DF2 search for a saddle and its ends in our DFT code, with the learned potential PET-MAD choosing the steps, 2 runs (88 atoms): 272 to 679 s each on 16 vCPUs (AMD EPYC).", "rev-vdW-DF2 relaxation of a slab in our DFT code (84 atoms): 34 s on 16 vCPUs (Intel Xeon).", "rev-vdW-DF2 single point on a slab in our DFT code, with a search for lower electronic states, 3 runs (84 to 88 atoms): 63 to 496 s each on 16 vCPUs (AMD EPYC, Intel Xeon).", "r²SCAN+rVV10 single point on a slab in our DFT code, with a search for lower electronic states, 2 runs (84 to 88 atoms): 99 to 278 s each on 16 vCPUs (AMD EPYC, Intel Xeon).", "optB88-vdW single point on a slab in our DFT code, with a search for lower electronic states, 2 runs (84 to 88 atoms): 56 to 148 s each on 16 vCPUs (AMD EPYC, Intel Xeon).", "RPBE single point on a slab in our DFT code, with a search for lower electronic states, 2 runs (84 to 88 atoms): 31 to 58 s each on 16 vCPUs (AMD EPYC, Intel Xeon).", "searches for saddles and their ends with a learned potential, and not DFT (88 atoms): 18 s on one shared H100.", "rev-vdW-DF2 force constants of an adsorbate by finite differences in our DFT code (88 atoms): 395 s on 16 vCPUs (Intel Xeon)."]}